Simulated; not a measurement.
{"material": "Fm-3m LaH₂(110) on Pmn2₁ TaIrTe₄(001)", "family": "joints between two conductors", "design": {"substrate": "TaIrTe4", "film": "LaH2", "fit": 1}, "method": "One abrupt interface between two stoichiometric slabs in vacuum, at 0 K, with the film strained to the substrate. Indices are on the axes of each space group's standard setting. Each crystal was relaxed beforehand in r²SCAN+rVV10 in VASP. The learned potential PET-MAD ranked its faces and endings, and with D3 chose the arrangement, and but for magnetic metals and some other magnets set the film's thinning and inner displacements and each slab's far face, which DFT holds as they are. r²SCAN+rVV10 in our DFT code (PAW, 480 eV, dipole correction) relaxed up to 6 Å on each side of the interface, and the same atoms of each slab alone, for up to three pairs of endings. The values are those of the pair with the highest work of separation less the cost of its two cuts, which is the potential's less what the bare slabs gain in DFT.", "check_against_measurements": {"summary": "The works were compared with published values for 30 pairs. The 6 pairs of solid elements, whose values rest on estimated surface energies, were 0.27 J/m² off (root mean square), but the 24 of a metal on a carbide, nitride or boride, mostly measured as liquid drops and then raised by 28% (the median by which the solid metals' calculated surface energies exceed their liquids' measured surface tensions), were 1.3 J/m² too high on average, and their differences hardly beat predicting none (1.15 against 1.26 J/m²). The work functions of 41 faces, nearly all of elements, were 0.31 eV off, and 0.11 eV too low on average. Works between other compounds, and the distance, are unchecked. About a fifth of the library was added after this comparison: most of its magnets, ordered alloys and semimetals, every crystal of over 24 atoms, and those with Pr, Nd or a noble gas.", "properties": {"work of separation": {"bar": "missed, with an error in a change of 1.18 J/m², against a bar of 0.45 and 1.44 for predicting no change", "least_change_taken_as_resolved": "1.45 J/m²"}, "contact potential": {"bar": "missed, with an error in a change of 0.41 eV, against a bar of 0.30 and 0.82 for predicting no change", "least_change_taken_as_resolved": "0.45 eV"}}}, "warnings": ["Nothing tests how far the two crystals would react in time, or whether this interface could be grown. Other faces, endings or oxygen contents can give very different values."], "caution": "Some of these results are doubtful; see the notes after them.", "substrate": {"formula": "TaIrTe4", "space_group": "Pmn2_1", "lattice_lengths_A": [3.817, 12.539, 13.399], "face": "(001)", "cells_in_the_ending": 1, "outer_planes_before_relaxing": "Te₂, Te₂ at 0.6 Å, Ta₂Ir₂ at 2.0 Å", "on_the_relaxed_bare_face": "each element's outermost atom lies at a depth of 0.0 Å for Te, 1.9 Å for Ta and 1.9 Å for Ir", "bare_work_function_eV": 4.55}, "film": {"formula": "LaH2", "space_group": "Fm-3m", "lattice_lengths_A": [5.651, 5.651, 5.651], "face": "(110)", "cells_in_the_ending": 1, "outer_planes_before_relaxing": "LaH₂, LaH₂ at 2.0 Å", "on_the_relaxed_bare_face": "each element's outermost atom lies at a depth of 0.0 Å for H and 0.2 Å for La", "note": "The lattice lengths are the unstrained crystal's, and the bare levels the strained film's.", "bare_work_function_eV": 1.82}, "fit": "6 cells of LaH₂(110) on 3 of TaIrTe₄(001), with [001] along [100], in 143.6 Å² and 180 atoms; the film is strained by +4.6% and +1.3% in the plane and −0.8% along its normal", "values": {"work_of_separation_J_per_m2": 0.95, "shortest_distance_across_A": 3.07, "contact_potential_eV": -2.73}, "standard_errors": {}, "definitions": {"work_of_separation_J_per_m2": "The energy to part the interface into two relaxed slabs, with the film still strained.", "shortest_distance_across_A": "The shortest distance between an atom of the substrate and one of the film.", "contact_potential_eV": "The film's work function less the substrate's, on the bare faces that join."}, "search": ["the learned potential PET-MAD, with D3's dispersion, relaxed 32 placings, and has a work of separation of 1.20 J/m² for this one", "TaIrTe₄ ends, before relaxing and in one cell of its face, in Te₂, Te₂ at 0.6 Å, Ta₂Ir₂ at 2.0 Å", "LaH₂ ends, before relaxing and in one cell of its face, in LaH₂, LaH₂ at 2.0 Å"], "other_endings": [], "bonding": "shortest distance across 3.07 Å (H–Te, the film's atom first); contacts within 1.17 times their covalent radii and 0.7 Å of both atoms' shortest: La–Te 9.1 per nm² at 3.13–3.77 Å", "structure": {"cell_A": [[11.451, 0.0, 0.0], [0.0, 12.539, 0.0], [0.0, 0.0, 36.0]], "symbols": "Te Te Te Te Ta Ir Ir Ta Te Te Te Te Te Te Te Te Ta Ir Ir Ta Te Te Te Te Te Te Te Te Ta Ir Ir Ta Te Te Te Te Te Te Te Te Ta Ir Ir Ta Te Te Te Te Te Te Te Te Ta Ir Ir Ta Te Te Te Te Te Te Te Te Ta Ir Ir Ta Te Te Te Te La H H La H H La H H La H H La H H La H H La H H La H H La H H La H H La H H La H H La H H La H H La H H La H H La H H La H H La H H La H H La H H La H H La H H La H H La H H La H H La H H La H H La H H La H H La H H La H H La H H La H H La H H La H H", "substrate_atoms": 72, "positions_from_the_learned_potential_A": [[1.91, 2.23, 6.54], [1.91, 8.67, 6.55], [0.0, 5.41, 7.0], [0.0, 11.71, 7.12], [0.0, 2.85, 8.42], [11.45, 9.34, 8.37], [1.91, 0.41, 8.52], [1.91, 6.89, 8.52], [1.91, 10.57, 9.74], [1.91, 4.33, 9.93], [0.0, 1.04, 10.35], [0.0, 7.54, 10.4], [0.01, 10.16, 13.22], [0.06, 3.71, 13.25], [2.02, 7.07, 13.68], [1.92, 0.71, 13.84], [1.92, 9.63, 15.12], [1.91, 3.1, 15.16], [0.02, 12.0, 15.21], [0.22, 5.59, 15.12], [11.4, 1.82, 16.48], [0.06, 8.11, 16.67], [1.93, 11.4, 17.15], [1.8, 4.85, 17.19], [5.73, 2.23, 6.54], [5.72, 8.67, 6.55], [3.82, 5.41, 7.0], [3.82, 11.71, 7.12], [3.82, 2.85, 8.42], [3.82, 9.34, 8.37], [5.73, 0.41, 8.52], [5.73, 6.89, 8.52], [5.72, 10.57, 9.74], [5.73, 4.33, 9.93], [3.82, 1.04, 10.35], [3.82, 7.54, 10.4], [3.83, 10.26, 13.21], [3.83, 3.75, 13.35], [5.63, 7.07, 13.68], [5.73, 0.7, 13.84], [5.72, 9.63, 15.13], [5.75, 3.1, 15.15], [3.83, 12.01, 15.25], [3.82, 5.51, 15.34], [3.83, 1.85, 16.48], [3.82, 8.08, 16.58], [5.72, 11.4, 17.15], [5.85, 4.85, 17.17], [9.54, 2.23, 6.54], [9.54, 8.67, 6.55], [7.64, 5.41, 7.0], [7.63, 11.71, 7.12], [7.64, 2.85, 8.42], [7.63, 9.34, 8.37], [9.54, 0.41, 8.52], [9.55, 6.89, 8.52], [9.54, 10.57, 9.74], [9.54, 4.33, 9.93], [7.64, 1.04, 10.35], [7.64, 7.54, 10.4], [7.64, 10.16, 13.23], [7.61, 3.71, 13.24], [9.55, 6.94, 13.71], [9.55, 0.65, 13.79], [9.55, 9.49, 15.11], [9.56, 3.04, 15.01], [7.63, 12.0, 15.22], [7.43, 5.59, 15.11], [7.71, 1.82, 16.48], [7.59, 8.11, 16.67], [9.55, 11.38, 17.0], [9.55, 5.03, 16.77], [0.99, 2.82, 29.24], [2.27, 0.73, 29.45], [11.16, 0.73, 29.46], [9.58, 0.73, 27.56], [10.94, 2.82, 27.5], [2.49, 2.83, 27.5], [0.99, 2.82, 25.53], [2.41, 0.74, 25.52], [11.02, 0.74, 25.52], [9.58, 0.74, 23.57], [10.96, 2.82, 23.56], [2.48, 2.82, 23.56], [1.02, 2.8, 21.58], [2.39, 0.71, 21.53], [11.02, 0.74, 21.52], [9.57, 0.8, 19.55], [10.85, 2.84, 19.85], [2.61, 2.76, 19.82], [6.72, 2.82, 29.24], [8.0, 0.73, 29.45], [5.43, 0.73, 29.46], [3.86, 0.73, 27.56], [5.22, 2.82, 27.5], [8.22, 2.83, 27.5], [6.72, 2.82, 25.53], [8.13, 0.74, 25.52], [5.3, 0.74, 25.52], [3.85, 0.72, 23.57], [5.22, 2.82, 23.56], [8.19, 2.82, 23.55], [6.68, 2.8, 21.58], [8.12, 0.74, 21.52], [5.31, 0.71, 21.53], [3.85, 0.66, 19.53], [5.08, 2.77, 19.82], [8.3, 2.85, 19.85], [0.99, 7.0, 29.24], [2.27, 4.91, 29.45], [11.16, 4.91, 29.46], [9.58, 4.91, 27.56], [10.94, 7.0, 27.5], [2.49, 7.01, 27.5], [0.99, 7.0, 25.53], [2.41, 4.92, 25.52], [11.02, 4.92, 25.52], [9.58, 4.91, 23.6], [10.96, 7.02, 23.55], [2.47, 7.02, 23.55], [1.0, 7.04, 21.55], [2.39, 4.92, 21.57], [11.13, 4.92, 21.64], [9.58, 4.91, 19.85], [10.83, 6.98, 19.81], [2.59, 7.04, 19.79], [6.72, 7.0, 29.24], [8.0, 4.91, 29.45], [5.43, 4.91, 29.46], [3.86, 4.91, 27.56], [5.22, 7.0, 27.5], [8.22, 7.01, 27.5], [6.72, 7.0, 25.53], [8.13, 4.92, 25.52], [5.3, 4.92, 25.52], [3.85, 4.92, 23.58], [5.23, 7.01, 23.55], [8.19, 7.02, 23.55], [6.71, 7.03, 21.56], [8.02, 4.91, 21.64], [5.31, 4.92, 21.57], [3.84, 4.92, 19.6], [5.1, 7.03, 19.79], [8.31, 6.98, 19.81], [0.99, 11.18, 29.24], [2.27, 9.09, 29.45], [11.16, 9.09, 29.46], [9.58, 9.09, 27.56], [10.94, 11.18, 27.5], [2.49, 11.18, 27.5], [0.99, 11.18, 25.53], [2.41, 9.09, 25.52], [11.02, 9.09, 25.52], [9.58, 9.09, 23.54], [10.95, 11.18, 23.54], [2.46, 11.18, 23.53], [0.95, 11.18, 21.55], [2.38, 9.11, 21.52], [10.99, 9.09, 21.47], [9.57, 9.06, 19.34], [10.8, 11.2, 19.79], [2.7, 11.18, 20.04], [6.72, 11.18, 29.24], [8.0, 9.09, 29.45], [5.43, 9.09, 29.46], [3.86, 9.09, 27.56], [5.22, 11.18, 27.5], [8.22, 11.18, 27.5], [6.72, 11.18, 25.53], [8.13, 9.09, 25.52], [5.3, 9.09, 25.52], [3.86, 9.1, 23.57], [5.24, 11.18, 23.53], [8.2, 11.18, 23.55], [6.76, 11.18, 21.55], [8.15, 9.09, 21.47], [5.32, 9.11, 21.53], [3.86, 9.16, 19.56], [4.99, 11.18, 20.05], [8.34, 11.2, 19.79]], "relaxed_positions_A": [[1.91, 2.23, 6.54], [1.91, 8.67, 6.55], [0.0, 5.41, 7.0], [0.0, 11.71, 7.12], [0.0, 2.85, 8.42], [11.45, 9.34, 8.37], [1.91, 0.41, 8.52], [1.91, 6.89, 8.52], [1.91, 10.57, 9.74], [1.91, 4.33, 9.93], [0.0, 1.04, 10.35], [0.0, 7.54, 10.4], [-0.0, 10.23, 13.21], [0.05, 3.75, 13.28], [2.0, 7.11, 13.7], [1.91, 0.75, 13.85], [1.94, 9.67, 15.09], [1.91, 3.1, 15.17], [0.02, 12.04, 15.21], [0.24, 5.62, 15.15], [11.4, 1.86, 16.51], [0.08, 8.16, 16.67], [1.97, 11.43, 17.12], [1.83, 4.88, 17.2], [5.73, 2.23, 6.54], [5.72, 8.67, 6.55], [3.82, 5.41, 7.0], [3.82, 11.71, 7.12], [3.82, 2.85, 8.42], [3.82, 9.34, 8.37], [5.73, 0.41, 8.52], [5.73, 6.89, 8.52], [5.72, 10.57, 9.74], [5.73, 4.33, 9.93], [3.82, 1.04, 10.35], [3.82, 7.54, 10.4], [3.82, 10.32, 13.19], [3.82, 3.79, 13.36], [5.64, 7.11, 13.7], [5.74, 0.75, 13.85], [5.71, 9.67, 15.1], [5.74, 3.1, 15.16], [3.82, 12.07, 15.23], [3.82, 5.56, 15.34], [3.83, 1.89, 16.49], [3.82, 8.14, 16.57], [5.68, 11.43, 17.12], [5.82, 4.88, 17.19], [9.54, 2.23, 6.54], [9.54, 8.67, 6.55], [7.64, 5.41, 7.0], [7.63, 11.71, 7.12], [7.64, 2.85, 8.42], [7.63, 9.34, 8.37], [9.54, 0.41, 8.52], [9.55, 6.89, 8.52], [9.54, 10.57, 9.74], [9.54, 4.33, 9.93], [7.64, 1.04, 10.35], [7.64, 7.54, 10.4], [7.65, 10.23, 13.22], [7.6, 3.75, 13.28], [9.55, 6.97, 13.76], [9.55, 0.71, 13.81], [9.55, 9.52, 15.1], [9.55, 3.06, 15.06], [7.63, 12.04, 15.21], [7.41, 5.62, 15.15], [7.7, 1.86, 16.51], [7.57, 8.16, 16.67], [9.55, 11.41, 16.97], [9.55, 5.06, 16.81], [0.99, 2.8, 29.22], [2.27, 0.71, 29.43], [11.15, 0.71, 29.44], [9.58, 0.71, 27.54], [10.94, 2.8, 27.48], [2.49, 2.81, 27.48], [0.99, 2.8, 25.51], [2.4, 0.72, 25.5], [11.02, 0.71, 25.5], [9.57, 0.75, 23.56], [10.96, 2.8, 23.56], [2.48, 2.8, 23.56], [1.02, 2.76, 21.6], [2.38, 0.68, 21.53], [11.04, 0.71, 21.51], [9.57, 0.78, 19.6], [10.83, 2.81, 19.88], [2.62, 2.73, 19.83], [6.71, 2.8, 29.22], [7.99, 0.71, 29.43], [5.43, 0.71, 29.44], [3.85, 0.71, 27.54], [5.21, 2.8, 27.48], [8.21, 2.81, 27.48], [6.71, 2.8, 25.51], [8.13, 0.72, 25.5], [5.29, 0.71, 25.5], [3.85, 0.71, 23.58], [5.22, 2.8, 23.56], [8.18, 2.8, 23.56], [6.68, 2.76, 21.59], [8.11, 0.71, 21.51], [5.32, 0.69, 21.53], [3.85, 0.64, 19.58], [5.07, 2.73, 19.83], [8.33, 2.81, 19.88], [0.99, 6.98, 29.22], [2.27, 4.89, 29.43], [11.15, 4.89, 29.44], [9.58, 4.89, 27.54], [10.94, 6.98, 27.48], [2.49, 6.98, 27.48], [0.99, 6.98, 25.51], [2.4, 4.89, 25.5], [11.02, 4.89, 25.5], [9.57, 4.88, 23.59], [10.96, 6.98, 23.54], [2.47, 6.98, 23.56], [1.01, 7.01, 21.57], [2.35, 4.89, 21.59], [11.16, 4.89, 21.67], [9.58, 4.86, 19.94], [10.79, 6.95, 19.86], [2.59, 6.99, 19.79], [6.71, 6.98, 29.22], [7.99, 4.89, 29.43], [5.43, 4.89, 29.44], [3.85, 4.89, 27.54], [5.21, 6.98, 27.48], [8.21, 6.98, 27.48], [6.71, 6.98, 25.51], [8.13, 4.89, 25.5], [5.29, 4.89, 25.5], [3.85, 4.9, 23.58], [5.23, 6.98, 23.56], [8.19, 6.98, 23.54], [6.69, 7.0, 21.57], [7.99, 4.89, 21.67], [5.34, 4.89, 21.59], [3.84, 4.88, 19.69], [5.1, 6.99, 19.79], [8.35, 6.94, 19.85], [0.99, 11.16, 29.22], [2.27, 9.07, 29.43], [11.15, 9.07, 29.44], [9.58, 9.07, 27.54], [10.94, 11.16, 27.48], [2.49, 11.16, 27.48], [0.99, 11.16, 25.51], [2.4, 9.07, 25.5], [11.02, 9.07, 25.5], [9.57, 9.05, 23.54], [10.93, 11.16, 23.55], [2.47, 11.16, 23.52], [0.92, 11.15, 21.58], [2.36, 9.08, 21.53], [11.0, 9.06, 21.45], [9.57, 9.01, 19.36], [10.79, 11.15, 19.78], [2.71, 11.14, 20.09], [6.71, 11.16, 29.22], [7.99, 9.07, 29.43], [5.43, 9.07, 29.44], [3.85, 9.07, 27.54], [5.21, 11.16, 27.48], [8.21, 11.16, 27.48], [6.71, 11.16, 25.51], [8.13, 9.07, 25.5], [5.29, 9.07, 25.5], [3.85, 9.05, 23.58], [5.22, 11.16, 23.52], [8.22, 11.16, 23.55], [6.78, 11.15, 21.58], [8.14, 9.06, 21.45], [5.34, 9.08, 21.53], [3.85, 9.09, 19.63], [4.98, 11.14, 20.1], [8.36, 11.15, 19.79]], "largest_force_eV_per_A": 0.036}, "notes_on_the_results": {"warnings": ["TaIrTe₄ has few states at its Fermi level, which its faces, strain or doping can therefore move, and it's calculated without spin–orbit coupling."]}, "run_times": ["structure search with the learned potential PET-MAD and D3 (180 atoms): 288 s on 16 vCPUs (AMD EPYC).", "r²SCAN+rVV10 relaxation of a slab in our DFT code, 3 runs (72 to 180 atoms): 68 to 494 s each on 16 vCPUs (Intel Xeon).", "r²SCAN+rVV10 single point of a slab in our DFT code (180 atoms): 559 s on 60 vCPUs (Intel Xeon).", "r²SCAN+rVV10 single point of a slab in our DFT code, 2 runs (72 to 108 atoms): 167 to 228 s each on 16 vCPUs (AMD EPYC, Intel Xeon)."]}